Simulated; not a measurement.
{"formula": "Ni2PtCu", "space_group": "I-4m2", "property": "orbital make-up of the electronic states", "method": {"name": "r²SCAN, with Löwdin's projections of the states", "program": "our DFT code", "known_error": "In our tests on 61 crystals, our DFT code and VASP agreed within 0.05 eV on a centre and 1 point on a share nine times in ten, but another choice of orbitals often changes a share by 10 to 60% of itself, and typically moves a centre by 0.1 eV, or by 0.3 for an early metal's d and 0.7 for a metal's p."}, "notes": ["Our DFT code projects the states on free atoms' orbitals, made orthogonal by Löwdin's method, and our own script averages over energy, so counts and shares are approximate.", "A shell's centre is the mean energy of the middle 80% of its filled states, over all its element's atoms, and its marks are the means around their 10% and 90% points. Its count includes its share of the bonds, so a formally empty shell has one too.", "Energies are from the Fermi level, and states are counted down to −12 eV. A shell may have gaps between its marks, so its centre is a mean and needn't be a level. Weight in a distant band can pull a mark far out, and the centre too.", "Densities of states are of both spins, and are converged to about 5%, except beside narrow peaks and in dips. Those at the Fermi level are averaged over about 0.1 eV, so beside a steep edge they take in its tail.", "The rest of the states lies in shells that aren't named, such as most elements' outer s, or in no orbital, as between the atoms. Most metals' empty p shells aren't projected on, so their neighbours' counts and shares take in part of that weight.", "These states are calculated without spin–orbit coupling, which would split Pt 5d.", "The remaining notes are on the crystal's structure and ground state.", "r²SCAN can give a metal moments that are too large, or that the real one lacks, and can choose the wrong order."], "values": {"filled_shells": {"Ni 3d": {"electrons_per_atom": 8.8, "centre_eV": -2.02, "lower_mark_eV": -4.3, "upper_mark_eV": -0.6}, "Pt 5d": {"electrons_per_atom": 9.1, "centre_eV": -3.75, "lower_mark_eV": -5.6, "upper_mark_eV": -0.9}, "Cu 3d": {"electrons_per_atom": 9.7, "centre_eV": -2.81, "lower_mark_eV": -4.7, "upper_mark_eV": -1.2}}, "states_at_the_fermi_level_per_eV_per_atom": 0.79, "mean_states_per_eV_per_atom_in_ranges_from_the_fermi_level": {"−1.5 to 0 eV": 1.75, "−0.3 to 0 eV": 0.67, "0 to 0.3 eV": 0.8, "0 to 1.5 eV": 0.52}, "shares_at_the_fermi_level_percent": {"Ni 3d": 63, "Pt 5d": 16, "Cu 3d": 8, "the rest": 13}, "states_at_the_fermi_level_per_eV_per_atom_of_its_element": {"Ni 3d": 0.99, "Pt 5d": 0.5, "Cu 3d": 0.26}}, "structure": {"cell": {"a": 3.667, "c": 7.189}, "sites": [["Ni", "2a", 0, 0, 0], ["Ni", "2c", 0, 0.5, 0.25], ["Pt", "2b", 0, 0, 0.5], ["Cu", "2d", 0, 0.5, 0.75]], "relaxed_in": "r²SCAN", "starting_structure": "a calculated one from the Alexandria database"}, "ground_state": {"method": "r²SCAN", "program": "our DFT code", "energy_above_hull_meV_per_atom": 33, "magnetic_order": "ferromagnetic"}, "notes_on_the_results": {"notes": ["Within 1.5 eV of the Fermi level the density of states, per eV and atom and averaged over about 0.1 eV, is highest (2.62) at −1.40 eV. Within 1.5 eV of the Fermi level it is lowest (0.25) at +1.30 eV."]}, "run_times": {"this_property": ["Our DFT code, r²SCAN single point with density of states (4 atoms, 11×11×11 k-mesh, 20×20×20 k-mesh for the density of states, spin-polarised): 41 s on 16 vCPUs (AMD EPYC)."]}}